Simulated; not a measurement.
{"formula": "LiOH·H2O", "space_group": "C2/m", "property": "electronic permittivity and Born charges", "method": {"name": "HSE06 perturbation theory, with the ions held, on the structure from r²SCAN+rVV10", "program": "dft", "known_error": "In our tests of HSE06 on 19 crystals without moments, the electronic permittivity was typically 2% from the measured one, and at worst 35% too low, but no tested crystal was molecular or hydrogen-bonded."}, "notes": ["The indices and the reflectance, at normal incidence, hold well below the gap and above the vibrations, and the polarisability is by Clausius and Mossotti's relation. A single permittivity is a mean over directions, and the single index and the reflectance follow from the mean electronic permittivity. The principal indices are listed lowest first, and the birefringence is their spread.", "Tensors have x along a and y in the plane of a and b, and a Born tensor is that of the atom at its site's listed position, with a row for each direction of the field. An element's sites are numbered in the structure's order.", "The structure's stability wasn't tested in HSE06.", "The remaining notes are on the crystal's structure and ground state.", "The gap in r²SCAN+rVV10 is typically 20 to 30% too narrow, by our tests."], "caution": "The crystal's structure or ground state is in some doubt; see the notes after the results.", "values": {"electronic_permittivity": 2.2, "refractive_index": 1.48, "principal_refractive_indices": [1.448, 1.486, 1.52], "birefringence": 0.072, "reflectance_below_the_gap": 0.038, "electronic_polarisability_Å3_per_formula_unit": 3.0, "electronic_permittivity_tensor": [[2.2, 0, 0.11], [0, 2.21, 0], [0.11, 0, 2.2]], "born_charges_e": [{"site": "Li", "mean": 1.0, "tensor": [[1.01, 0, 0], [0, 1.04, 0], [0.01, 0, 0.94]]}, {"site": "O1", "mean": -1.27, "tensor": [[-1.33, 0, -0.29], [0, -1.26, 0], [-0.32, 0, -1.22]]}, {"site": "O2", "mean": -1.41, "tensor": [[-1.49, 0, -0.34], [0, -1.46, 0], [-0.32, 0, -1.28]]}, {"site": "H1", "mean": 0.35, "tensor": [[0.32, 0, 0], [0, 0.33, 0], [-0.01, 0, 0.41]]}, {"site": "H2", "mean": 0.66, "tensor": [[0.75, 0.41, 0.31], [0.44, 0.67, 0.33], [0.32, 0.31, 0.57]]}]}, "measured": ["Measured: refractive index 1.46 (monoclinic, at 589 nm, least principal value, 298 K)."], "structure": {"cell": {"a": 7.25, "b": 8.208, "c": 3.127, "beta": 109.18}, "sites": [["Li", "4g", 0, 0.1524, 0], ["O", "4h", 0, 0.2934, 0.5], ["O", "4i", 0.2158, 0, 0.0976], ["H", "4i", 0.2396, 0, 0.8108], ["H", "8j", 0.1127, 0.3686, 0.6457]], "relaxed_in": "r²SCAN+rVV10", "starting_structure": "a measured one from the Crystallography Open Database"}, "ground_state": {"method": "r²SCAN+rVV10", "program": "dft", "energy_above_hull_meV_per_atom": 0, "magnetic_order": "none"}, "notes_on_the_results": {"notes": ["The remaining notes are on the crystal's structure and ground state.", "Learned potentials relaxed some other structures of this formula and put them higher, and DFT didn't calculate them, so one may still be lower."]}, "run_times": {"this_property": ["HSE06 single point (12 atoms, 32 k-points): 5 s on 16 vCPUs (AMD EPYC).", "HSE06 DFPT permittivity and Born charges with their ground state (12 atoms, 32 k-points, further k-points of its own for the field's response): 24 s on 16 vCPUs (Intel Xeon).", "Together these used 7.7 vCPU-minutes."]}}